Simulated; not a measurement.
{"formula": "VSeCl", "space_group": "C2/m", "property": "effective masses", "method": {"name": "r²SCAN+rVV10 without spin–orbit coupling or phonons, as the bare bands' conductivity masses, averaged over each edge's carriers at 300 K", "program": "The DFT code and BoltzTraP2 26.3.1"}, "notes": ["The layers lie in the bc plane.", "A carrier's mass is the harmonic mean over directions.", "The distance to the next band is the least at one k-point, among the states within 0.1 eV of the edge.", "A density-of-states mass is that of one band with both spins which would hold as many carriers.", "The moments are held in their order, which a real crystal may have lost at 300 K. Another order, even of nearly the same energy, can halve or double a heavy mass.", "Coordinates of k are in the reciprocal axes of the conventional cell.", "The remaining notes are on the crystal's structure and ground state.", "Without a U, the gap in r²SCAN+rVV10 of a compound with moments on an open d shell can be several times too narrow.", "r²SCAN+rVV10 can choose the wrong magnetic order, or give one to a crystal that really has none."], "caution": "Some of these results are doubtful; see the notes after them.", "structure": {"cell": {"a": 13.131, "b": 3.564, "c": 5.971, "beta": 112.65}, "sites": [["V", "4i", 0.2475, 0, 0.2841], ["Se", "4i", 0.3819, 0, 0.6956], ["Cl", "4i", 0.1465, 0, 0.828]], "relaxed_in": "r²SCAN+rVV10", "starting_structure": "a calculated one from the Open Quantum Materials Database"}, "values": {"electron_mass_mₑ": 4.1, "electron_masses_by_direction_mₑ": {"along b": 2.5, "at 2° from c": 3.3, "at 2° from the normal to the bc plane": 30}, "electron_mass_within_layers_mₑ": 2.8, "electron_density_of_states_mass_mₑ": 3.4, "effective_density_of_conduction_states_at_300_K_per_cm3": 1.6e+20, "conduction_bottom_at": "zone-boundary point k = (1, 0, 0)", "distance_to_the_next_conduction_band_of_its_spin_eV": 0.06, "distance_to_the_conduction_bottom_of_the_other_spin_eV": 0.55, "hole_mass_mₑ": 4.0, "hole_masses_by_direction_mₑ": {"at 24° from the normal to the ab plane": 2.4, "at 4° from [10−1]": 4.6, "along b": 8.6}, "hole_mass_within_layers_mₑ": 4.7, "hole_density_of_states_mass_mₑ": 4.1, "effective_density_of_valence_states_at_300_K_per_cm3": 2e+20, "valence_top_at": "near k = (1, 0.18, 0)", "distance_to_the_next_valence_band_of_its_spin_eV": 0.21, "distance_to_the_valence_top_of_the_other_spin_eV": 0.96}, "ground_state": {"method": "r²SCAN+rVV10", "program": "dft", "energy_above_hull_meV_per_atom": 0, "magnetic_order": "ferromagnetic"}, "notes_on_the_results": {"notes": ["HSE06 puts the conduction bottom near k = (0.83, 0, −0.33), so the electrons' masses may differ from these.", "HSE06 puts the valence top at zone-boundary point k = (1, 0, 0), so the holes' masses may differ from these.", "The gap of these bands, 0.70 eV, is well under HSE06's, 1.64, but HSE06 can overstate the gaps of such compounds, so either may be the nearer."], "on_the_method": {"known_error": "We have no test on magnets or on bands as narrow as its electrons' and holes', whose masses depend strongly on the functional, and whose real carriers often hop as small polarons."}}, "run_times": {"this_property": ["r²SCAN+rVV10 single point with band energies, 5 runs (6 atoms, 392 k-points, spin-polarised): from 7 s (bands at 121 k-points) to 30 s (bands at 320 k-points) on 16 vCPUs, summing to 75 s.", "BoltzTraP2, band interpolation and Boltzmann transport (6 atoms, 6 bands, 378 irreducible k-points): 5 s on 4 vCPUs (Intel Xeon).", "Together these used 20 vCPU-minutes."]}}